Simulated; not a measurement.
{"formula": "Fe2Pt3", "space_group": "Fdd2", "property": "electric field gradients and quadrupole couplings", "method": {"name": "r²SCAN", "program": "dft", "known_error": "These runs use the DFT code's usual PAW data, as the ground state did."}, "notes": ["The gradients are for atoms at rest. Vzz is the tensor's principal value of largest size. A site's number counts its element's sites in the structure's order.", "Spin–orbit coupling is left out, which can move the gradients at and beside Pt. In our tests it moved some heavy elements' by next to nothing, and Bi's in Bi₂Se₃ by over half.", "The gradients are those of the magnetic state, whose order, uneven filling of the orbitals or slight distortion can give a site a gradient or an asymmetry that the structure's symmetry forbids. Where it makes a site's atoms differ, the largest is given.", "The remaining notes are on the crystal's structure and ground state.", "r²SCAN puts the magnetic metals Cr, Fe and Co too low in energy beside many of their compounds, so one that has been made can seem unstable, most of all where that element is among its competing phases.", "r²SCAN can give a metal moments that are too large, or that the real one lacks, and can choose the wrong order."], "caution": "Some of these results are doubtful; see the notes after them.", "structure": {"cell": {"a": 9.347, "b": 13.047, "c": 4.744}, "sites": [["Fe", "16b", 0.0283, 0.2012, 0], ["Pt", "8a", 0, 0, 0.0366], ["Pt", "16b", 0.0456, 0.1046, 0.5271]], "relaxed_in": "r²SCAN", "starting_structure": "a calculated one from the Alexandria database"}, "values": {"sites": {"Fe": {"Vzz_1e21_V_per_m2": -2.33, "asymmetry": 0.66}, "Pt1": {"Vzz_1e21_V_per_m2": -8.66, "asymmetry": 0.88, "Vzz_axis": "along c"}, "Pt2": {"Vzz_1e21_V_per_m2": -10.6, "asymmetry": 0.4, "Vzz_axis": "at 54° to its shortest bond (to Fe)"}}}, "ground_state": {"method": "r²SCAN", "program": "dft", "energy_above_hull_meV_per_atom": 86, "magnetic_order": "ferromagnetic"}, "notes_on_the_results": {"notes": ["By Löwdin's projections in the DFT code, Pt1's d orbitals hold 9.08 electrons, and dxy + dx²−y² − (dxz + dyz)/2 − dz² is +0.04, with z along the axis of Vzz; Pt2's d orbitals hold 9.05 electrons, and dxy + dx²−y² − (dxz + dyz)/2 − dz² is +0.04, with z along the axis of Vzz. These counts move charge from anions to cations, so they compare only between sites with like neighbours, and to about 0.03 electron. A positive imbalance makes Vzz more positive, but uneven p orbitals, which aren't counted, often outweigh it.", "The gradient at Pt1 and Pt2 is what is left of large parts that cancel.", "At Fe, a coarser mesh of k-points may change the gradient by up to a quarter, or by 0.04 × 10²¹ V/m² where it is small.", "We haven't compared a gradient at Pt1 and Pt2 with measurement, so the known error doesn't cover it.", "Where the asymmetry is near 1, Vzz's sign and axis say little."]}, "run_times": {"this_property": ["r²SCAN single point with electric field gradients (10 atoms, 2,916 k-points, spin-polarised): 4.8 min on 16 vCPUs (Intel Xeon).", "r²SCAN single point with electric field gradients on a coarser k-mesh as a check (10 atoms, 1,372 k-points, spin-polarised): 2.2 min on 16 vCPUs (Intel Xeon).", "r²SCAN single point (10 atoms, 648 k-points, spin-polarised): 63 s on 16 vCPUs (AMD EPYC).", "Together these used 2.1 vCPU-hours."]}}